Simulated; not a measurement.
{"series": "Exchange of Cl in MCl4 with HF, in the gas", "what_changes": "the central atom, M", "about": "These values are gathered from the members' own records, and the series may have further members that aren't given here. A pair of members is compared in the methods that have both. The methods disagree on it if two put it in opposite orders, each by more than any stated margin, and it's otherwise too close to tell if one is within that margin. Signs are counted likewise. A percentage is null where the mean size is within the margin. Agreement between methods doesn't show that they're right.", "quantities": [{"quantity": "the reaction's enthalpy at 298 K, in kJ/mol", "methods_and_checks": ["Single points, in Gaussian bases, on PBE0-D3(BJ) structures, with shared vibrational and spin–orbit terms. CCSD(T) is in a triple-zeta basis, with MP2's correction to quadruple zeta. A member may never have been made. The check that follows covers only the members that are marked as within it. On 30 measured exchange enthalpies (nearly all the mean, per ligand, of replacing all of a centre's halides, methyls or hydrides with HF or water), ωB97M-V is off by a mean of 5 kJ/mol (11%), and passes the marks that were set beforehand."], "members": [{"member": "TiCl4", "ωB97M-V": -28.1, "PBE0-D3(BJ)": -19.5, "r²SCAN-D4": -26.6, "ωB97M(2)": -20.9, "CCSD(T)": -16.4}, {"member": "ZrCl4", "ωB97M-V": -26.0, "PBE0-D3(BJ)": -18.1, "r²SCAN-D4": -24.7, "ωB97M(2)": -23.4, "CCSD(T)": -18.1}, {"member": "HfCl4", "note": "It's within the check.", "ωB97M-V": -23.8, "PBE0-D3(BJ)": -17.3, "r²SCAN-D4": -25.3, "ωB97M(2)": -21.1, "CCSD(T)": -25.0}, {"member": "VCl4", "ωB97M-V": -15.8, "PBE0-D3(BJ)": -6.9, "r²SCAN-D4": -13.6, "ωB97M(2)": -4.7, "CCSD(T)": -3.1}, {"member": "SiCl4", "note": "It's within the check.", "ωB97M-V": -51.3, "PBE0-D3(BJ)": -42.9, "r²SCAN-D4": -54.0, "ωB97M(2)": -51.8, "CCSD(T)": -53.8}, {"member": "GeCl4", "note": "It's within the check.", "ωB97M-V": 4.4, "PBE0-D3(BJ)": 11.2, "r²SCAN-D4": 0.9, "ωB97M(2)": 3.5, "CCSD(T)": 6.9}, {"member": "SnCl4", "ωB97M-V": 29.2, "PBE0-D3(BJ)": 35.5, "r²SCAN-D4": 25.0, "ωB97M(2)": 28.5, "CCSD(T)": 32.9}], "agreement": {"margin": 4.0, "all methods": {"on_each_member's_sign": {"agree": 5, "disagree": 0, "too_close_to_tell": 2}, "on_each_pair's_order": {"agree": 18, "disagree": 1, "too_close_to_tell": 2}}, "PBE0-D3(BJ) against ωB97M-V": {"on_each_member's_sign": {"agree": 7, "disagree": 0}, "on_each_pair's_order": {"agree": 18, "disagree": 0, "too_close_to_tell": 3}, "mean_difference": 7.63, "mean_absolute_difference_as_percent_of_the_mean_size": 29.9, "mean_absolute_difference_in_changes_between_members_as_percent_of_their_mean_size": 4.3}, "r²SCAN-D4 against ωB97M-V": {"on_each_member's_sign": {"agree": 6, "disagree": 0, "too_close_to_tell": 1}, "on_each_pair's_order": {"agree": 18, "disagree": 0, "too_close_to_tell": 3}, "mean_difference": -0.986, "mean_absolute_difference_as_percent_of_the_mean_size": 9.5, "mean_absolute_difference_in_changes_between_members_as_percent_of_their_mean_size": 10.5}, "ωB97M(2) against ωB97M-V": {"on_each_member's_sign": {"agree": 6, "disagree": 0, "too_close_to_tell": 1}, "on_each_pair's_order": {"agree": 18, "disagree": 0, "too_close_to_tell": 3}, "mean_difference": 3.07, "mean_absolute_difference_as_percent_of_the_mean_size": 14.4, "mean_absolute_difference_in_changes_between_members_as_percent_of_their_mean_size": 17.4}, "CCSD(T) against ωB97M-V": {"on_each_member's_sign": {"agree": 6, "disagree": 0, "too_close_to_tell": 1}, "on_each_pair's_order": {"agree": 18, "disagree": 1, "too_close_to_tell": 2}, "mean_difference": 4.97, "mean_absolute_difference_as_percent_of_the_mean_size": 23.6, "mean_absolute_difference_in_changes_between_members_as_percent_of_their_mean_size": 24.3}}}, {"quantity": "the saddle point's enthalpy over the separate reactants at 298 K, in kJ/mol", "methods_and_checks": ["Single points, in Gaussian bases, on PBE0-D3(BJ) structures, with shared vibrational and spin–orbit terms. CCSD(T) is in a triple-zeta basis, with MP2's correction to quadruple zeta. A member may never have been made. The check that follows covers only the members that are marked as within it. A check on 9 measured activation energies (of β-hydride elimination from alkyls of B, Al and Ga, and of the decay of SiH4, Si2H6 and GeH4) missed its marks, as only 5 gave a saddle in PBE0. With ωB97M-V added for such saddles, 9 of the same cases give one, and ωB97M-V is off by a mean of 10 kJ/mol (6.3%), and most on Si2H6, whose saddle lies under its products. Its changes between like molecules are 83% off, and too few are clear for a verdict. Any complex of the two reactants isn't calculated here. Where a Lewis acid meets a base such as NH3 or H2O, the barrier from their complex can be higher by 100 kJ/mol or more."], "members": [{"member": "TiCl4", "ωB97M-V": 32.4, "PBE0-D3(BJ)": 28.7, "r²SCAN-D4": 16.7, "ωB97M(2)": 36.3, "CCSD(T)": 39.3}, {"member": "ZrCl4", "note": "The saddle lies below the separate reactants, which first bind to each other.", "ωB97M-V": -2.3, "PBE0-D3(BJ)": -2.7, "r²SCAN-D4": -14.2, "ωB97M(2)": 1.6, "CCSD(T)": 5.5}, {"member": "HfCl4", "note": "The saddle lies below the separate reactants, which first bind to each other.", "ωB97M-V": 0.0, "PBE0-D3(BJ)": -0.9, "r²SCAN-D4": -12.1, "ωB97M(2)": 3.7, "CCSD(T)": 4.7}, {"member": "VCl4", "ωB97M-V": 42.9, "PBE0-D3(BJ)": 39.6, "r²SCAN-D4": 27.2, "ωB97M(2)": 47.0, "CCSD(T)": 49.8}, {"member": "SiCl4", "ωB97M-V": 119.3, "PBE0-D3(BJ)": 116.2, "r²SCAN-D4": 104.3, "ωB97M(2)": 127.7, "CCSD(T)": 132.2}, {"member": "GeCl4", "ωB97M-V": 112.0, "PBE0-D3(BJ)": 107.9, "r²SCAN-D4": 94.2, "ωB97M(2)": 119.8, "CCSD(T)": 127.7}, {"member": "SnCl4", "ωB97M-V": 58.7, "PBE0-D3(BJ)": 55.5, "r²SCAN-D4": 38.9, "ωB97M(2)": 63.7, "CCSD(T)": 70.3}], "agreement": {"margin": 4.0, "all methods": {"on_each_member's_sign": {"agree": 5, "disagree": 2}, "on_each_pair's_order": {"agree": 20, "disagree": 0, "too_close_to_tell": 1}}, "PBE0-D3(BJ) against ωB97M-V": {"on_each_member's_sign": {"agree": 5, "disagree": 0, "too_close_to_tell": 2}, "on_each_pair's_order": {"agree": 20, "disagree": 0, "too_close_to_tell": 1}, "mean_difference": -2.67, "mean_absolute_difference_as_percent_of_the_mean_size": 5.1, "mean_absolute_difference_in_changes_between_members_as_percent_of_their_mean_size": 2.7}, "r²SCAN-D4 against ωB97M-V": {"on_each_member's_sign": {"agree": 5, "disagree": 0, "too_close_to_tell": 2}, "on_each_pair's_order": {"agree": 20, "disagree": 0, "too_close_to_tell": 1}, "mean_difference": -15.4, "mean_absolute_difference_as_percent_of_the_mean_size": 29.4, "mean_absolute_difference_in_changes_between_members_as_percent_of_their_mean_size": 5.8}, "ωB97M(2) against ωB97M-V": {"on_each_member's_sign": {"agree": 5, "disagree": 0, "too_close_to_tell": 2}, "on_each_pair's_order": {"agree": 20, "disagree": 0, "too_close_to_tell": 1}, "mean_difference": 5.26, "mean_absolute_difference_as_percent_of_the_mean_size": 10.0, "mean_absolute_difference_in_changes_between_members_as_percent_of_their_mean_size": 3.7}, "CCSD(T) against ωB97M-V": {"on_each_member's_sign": {"agree": 5, "disagree": 0, "too_close_to_tell": 2}, "on_each_pair's_order": {"agree": 20, "disagree": 0, "too_close_to_tell": 1}, "mean_difference": 9.5, "mean_absolute_difference_as_percent_of_the_mean_size": 18.1, "mean_absolute_difference_in_changes_between_members_as_percent_of_their_mean_size": 8.1}}}]}